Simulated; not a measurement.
{"material": "Fm-3m NaF(100) on R-3c GaF₃(01-12)", "family": "junctions of semiconductors and insulators", "design": {"substrate": "GaF3", "film": "NaF", "fit": 1}, "method": "One abrupt interface between two stoichiometric slabs in vacuum, at 0 K, with the film strained to the substrate. Indices are on the axes of each space group's standard setting. Each crystal was relaxed beforehand in r²SCAN+rVV10 in VASP. The learned potential PET-MAD ranked its faces and endings, and with D3 chose the arrangement, and but for magnetic metals and some other magnets set the film's thinning and inner displacements and each slab's far face, which DFT holds as they are. r²SCAN+rVV10 in our DFT code (PAW, 480 eV, dipole correction) relaxed up to 6 Å on each side of the interface, and the same atoms of each slab alone, for up to three pairs of endings. The values are those of the pair with the highest work of separation less the cost of its two cuts, which is the potential's less what the bare slabs gain in DFT. Band edges are those of the unstrained bulk crystals in HSE06, plus any spin–orbit shift from r²SCAN in VASP, lined up by the atoms' potentials in each slab's middle, and followed to the interface along any field there.", "check_against_measurements": {"summary": "The valence offsets were compared with published measurements on 103 pairs, whatever face was measured, and the conduction offsets on 40, many of them derived from measured gaps. They were 0.91 and 0.93 eV off (root mean square). Half of the valence offsets were within 0.38 eV, but 19 missed by over 1 eV, and the worst by 3.9 eV. Sorted afterwards, those with a face that is said to be made neutral by a partly filled plane, or with a warning of a field, did no better than predicting no change, and those with a gap of over 6 eV were about 1.2 eV off. The work and the dipole are unchecked. About a fifth of the library was added after this comparison: most of its magnets, ordered alloys and semimetals, every crystal of over 24 atoms, and those with Pr, Nd or a noble gas.", "properties": {"valence offset": {"bar": "missed, with a mean error in a change of 0.92 eV, against a bar of 0.35 and 1.76 for predicting no change", "least_change_taken_as_resolved": "0.95 eV"}, "conduction offset": {"bar": "missed, with a mean error in a change of 0.70 eV, against a bar of 0.35 and 1.42 for predicting no change", "least_change_taken_as_resolved": "0.95 eV"}}}, "known_limit": "Our DFT code often warns that a k-mesh, which is shifted off Γ, lacks the crystal's symmetry. For 107 bulk crystals with that warning, the HSE06 gaps were within 0.1 eV of VASP's. Its effect on the slabs is untested.", "warnings": ["Nothing tests how far the two crystals would react in time, or whether this interface could be grown. Other faces, endings or oxygen contents can give very different values."], "caution": "Some of these results are doubtful; see the notes after them.", "substrate": {"formula": "GaF3", "space_group": "R-3c", "lattice_lengths_A": [4.829, 4.829, 13.186], "face": "(01-12)", "cells_in_the_ending": 1, "outer_planes_before_relaxing": "F, F₂ at 1.3 Å, Ga₂ at 1.8 Å, F₂ at 2.2 Å (the cut goes through a plane of F₂, and leaves it partly filled, with F)", "on_the_relaxed_bare_face": "each element's outermost atom lies at a depth of 0.0 Å for F and 1.6 Å for Ga", "hse06_gap_eV": 7.76, "r2scan_rvv10_gap_without_spin_orbit_coupling_eV": 6.19, "spin_orbit_coupling_included": true, "bare_ionisation_energy_eV": 13.29, "bare_electron_affinity_eV": 5.53}, "film": {"formula": "NaF", "space_group": "Fm-3m", "lattice_lengths_A": [4.546, 4.546, 4.546], "face": "(100)", "cells_in_the_ending": 1, "outer_planes_before_relaxing": "NaF, NaF at 2.3 Å", "on_the_relaxed_bare_face": "each element's outermost atom lies at a depth of 0.0 Å for F and 0.0 Å for Na", "note": "The lattice lengths are the unstrained crystal's, and the bare levels the strained film's.", "hse06_gap_eV": 8.84, "r2scan_rvv10_gap_without_spin_orbit_coupling_eV": 7.39, "spin_orbit_coupling_included": false, "bare_ionisation_energy_eV": 8.31, "bare_electron_affinity_eV": -0.52}, "fit": "5 cells of NaF(100) on 2 of GaF₃(01-12), with [031] along [20-2-1], in 50.3 Å² and 176 atoms; the film is strained by +2.4% and −5.0% in the plane and +0.7% along its normal", "values": {"valence_offset_eV": 4.95, "conduction_offset_eV": 6.03, "work_of_separation_J_per_m2": 0.19, "shortest_distance_across_A": 2.48, "interface_dipole_eV": -0.03, "alignment": "staggered (type II), with the lower conduction edge in GaF₃ and the higher valence edge in NaF"}, "standard_errors": {}, "definitions": {"valence_offset_eV": "The film's valence edge less the substrate's.", "conduction_offset_eV": "The film's conduction edge less the substrate's.", "work_of_separation_J_per_m2": "The energy to part the interface into two relaxed slabs, with the film still strained.", "shortest_distance_across_A": "The shortest distance between an atom of the substrate and one of the film.", "interface_dipole_eV": "How far joining raises the film's levels against the substrate's, from where a common vacuum level puts them."}, "search": ["the learned potential PET-MAD, with D3's dispersion, relaxed 32 placings, and has a work of separation of 0.40 J/m² for this one", "GaF₃ ends, before relaxing and in one cell of its face, in F, F₂ at 1.3 Å, Ga₂ at 1.8 Å, F₂ at 2.2 Å (the cut goes through a plane of F₂, and leaves it partly filled, with F)", "NaF ends, before relaxing and in one cell of its face, in NaF, NaF at 2.3 Å"], "other_endings": [], "bonding": "shortest distance across 2.48 Å (Na–F, the film's atom first); contacts within 1.17 times their covalent radii and 0.7 Å of both atoms' shortest: Na–F 6.0 per nm² at 2.48–2.58 Å", "structure": {"cell_A": [[4.829, 5.205, 0.0], [-4.829, 5.205, 0.0], [0.0, 0.0, 53.76]], "symbols": "F F F Ga Ga F F F F F F Ga Ga F F F F F F Ga Ga F F F F F F Ga Ga F F F F F F Ga Ga F F F F F F Ga Ga F F F F F F Ga Ga F F F F F F Ga Ga F F F F F F Ga Ga F F F F F F Ga Ga F F F F F F Ga Ga F F F F F F Ga Ga F F F Na F Na F Na F Na F Na F Na F Na F Na F Na F Na F Na F Na F Na F Na F Na F Na F Na F Na F Na F Na F Na F Na F Na F Na F Na F Na F Na F Na F Na F Na F Na F Na F Na F Na F Na F Na F Na F Na F Na F Na F", "substrate_atoms": 96, "positions_from_the_learned_potential_A": [[1.8, 4.51, 7.15], [-0.79, 5.44, 8.43], [-1.34, 7.99, 8.37], [2.46, 4.38, 8.76], [-0.0, 1.75, 9.1], [0.97, 3.29, 9.38], [-3.27, 6.01, 9.37], [-0.72, 6.81, 10.78], [3.03, 4.22, 10.62], [1.52, 2.46, 11.99], [0.89, 5.07, 11.98], [0.01, 1.45, 12.51], [2.43, 4.06, 12.43], [-1.54, 5.66, 12.95], [-0.88, 8.26, 12.95], [1.76, 3.87, 14.23], [0.66, 1.27, 14.23], [3.95, 4.69, 15.52], [-1.54, 7.29, 15.52], [2.41, 3.69, 16.0], [0.0, 1.09, 16.0], [0.88, 2.69, 16.48], [-3.29, 5.3, 16.48], [-0.66, 6.11, 17.76], [3.07, 3.51, 17.76], [1.54, 1.72, 19.05], [0.88, 4.32, 19.05], [-0.0, 0.72, 19.53], [2.41, 3.33, 19.53], [3.29, 4.93, 20.01], [-0.88, 7.54, 20.01], [1.76, 3.15, 21.3], [-4.17, 5.75, 21.3], [-0.88, 9.17, 22.58], [-1.54, 6.56, 22.58], [2.41, 2.97, 23.0], [-0.0, 0.36, 23.06], [0.9, 1.94, 23.56], [1.52, 4.54, 23.57], [-0.63, 5.39, 24.9], [-1.69, 8.0, 24.75], [-3.39, 6.29, 26.18], [0.82, 3.57, 26.17], [4.75, 5.21, 26.71], [2.4, 2.64, 26.41], [3.18, 4.15, 27.12], [-1.09, 6.82, 27.18], [0.6, 5.09, 28.32], [-3.03, 4.51, 7.15], [4.04, 5.44, 8.43], [-1.34, 2.79, 8.37], [-2.37, 4.38, 8.76], [-0.0, 6.96, 9.1], [0.97, 8.49, 9.38], [1.56, 6.01, 9.37], [-0.72, 1.61, 10.78], [-1.8, 4.22, 10.62], [1.52, 7.67, 11.99], [-3.94, 5.07, 11.98], [0.01, 6.66, 12.51], [-2.4, 4.06, 12.43], [3.29, 5.66, 12.95], [-0.88, 3.06, 12.95], [-3.07, 3.87, 14.23], [0.66, 6.47, 14.23], [-0.88, 4.69, 15.52], [-1.54, 2.08, 15.52], [-2.41, 3.69, 16.0], [0.0, 6.29, 16.0], [0.88, 7.9, 16.48], [1.54, 5.3, 16.48], [-0.66, 0.91, 17.76], [-1.76, 3.51, 17.76], [1.54, 6.93, 19.05], [-3.95, 4.32, 19.05], [-0.0, 5.93, 19.53], [-2.41, 3.33, 19.53], [-1.54, 4.93, 20.01], [-0.88, 2.33, 20.01], [1.76, 8.35, 21.3], [0.66, 5.75, 21.3], [-0.88, 3.96, 22.58], [3.29, 6.56, 22.58], [-2.42, 2.97, 23.0], [-0.0, 5.56, 23.06], [0.91, 7.15, 23.56], [-3.31, 4.54, 23.57], [4.2, 5.39, 24.9], [-1.68, 2.8, 24.75], [1.45, 6.31, 26.15], [0.84, 8.78, 26.2], [-0.07, 5.23, 26.71], [-2.4, 2.64, 26.41], [-1.63, 4.16, 27.12], [-1.09, 1.6, 27.17], [-4.28, 5.12, 28.35], [-1.79, 2.68, 46.57], [-2.75, 4.76, 46.61], [4.01, 5.8, 44.29], [-1.78, 2.68, 44.28], [-1.79, 2.68, 41.98], [0.14, 3.72, 41.98], [-2.75, 4.76, 39.7], [-1.79, 2.68, 39.7], [-1.79, 2.68, 37.41], [1.11, 6.84, 37.41], [-2.75, 4.76, 35.07], [-1.79, 2.68, 35.12], [-1.79, 2.68, 32.66], [-2.76, 4.76, 32.8], [-2.8, 4.77, 30.33], [-1.8, 2.67, 30.31], [1.11, 1.63, 46.57], [0.14, 3.72, 46.61], [-2.75, 4.76, 44.29], [1.12, 1.64, 44.28], [1.11, 1.64, 41.98], [-1.79, 7.88, 41.98], [0.14, 3.72, 39.7], [1.11, 1.64, 39.7], [1.11, 1.64, 37.41], [4.01, 5.8, 37.41], [0.14, 3.71, 35.06], [1.11, 1.63, 35.13], [1.12, 1.64, 32.73], [0.14, 3.71, 32.79], [0.15, 3.79, 30.36], [1.13, 1.73, 30.42], [2.07, 4.76, 46.57], [1.11, 6.84, 46.61], [-1.78, 7.89, 44.29], [2.08, 4.76, 44.28], [2.08, 4.76, 41.98], [4.01, 5.8, 41.98], [1.11, 6.84, 39.7], [2.08, 4.76, 39.7], [2.08, 4.76, 37.41], [0.14, 3.72, 37.41], [1.12, 6.84, 35.08], [2.08, 4.76, 35.14], [2.09, 4.76, 32.81], [1.12, 6.83, 32.83], [1.1, 6.76, 30.46], [2.15, 4.74, 30.59], [0.14, 8.92, 46.57], [4.01, 5.8, 46.61], [1.11, 6.84, 44.29], [0.15, 8.93, 44.28], [0.14, 8.92, 41.98], [-2.75, 4.76, 41.98], [4.01, 5.8, 39.7], [0.14, 8.92, 39.7], [0.14, 8.92, 37.41], [-1.79, 7.88, 37.41], [4.01, 5.81, 35.06], [0.14, 8.93, 35.14], [0.15, 8.92, 32.8], [4.02, 5.82, 32.79], [4.08, 5.77, 30.35], [0.18, 8.83, 30.6], [-0.82, 5.8, 46.57], [-1.79, 7.88, 46.61], [0.15, 3.72, 44.29], [-0.82, 5.8, 44.28], [-0.82, 5.8, 41.98], [1.11, 6.84, 41.98], [-1.79, 7.88, 39.7], [-0.82, 5.8, 39.7], [-0.82, 5.8, 37.41], [-2.75, 4.76, 37.41], [-1.79, 7.88, 35.1], [-0.81, 5.79, 35.14], [-0.82, 5.79, 32.8], [-1.78, 7.88, 32.88], [-1.76, 7.89, 30.59], [-0.88, 5.82, 30.58]], "relaxed_positions_A": [[1.8, 4.51, 7.15], [-0.79, 5.44, 8.43], [-1.34, 7.99, 8.37], [2.46, 4.38, 8.76], [-0.0, 1.75, 9.1], [0.97, 3.29, 9.38], [-3.27, 6.01, 9.37], [-0.72, 6.81, 10.78], [3.03, 4.22, 10.62], [1.52, 2.46, 11.99], [0.89, 5.07, 11.98], [0.01, 1.45, 12.51], [2.43, 4.06, 12.43], [-1.54, 5.66, 12.95], [-0.88, 8.26, 12.95], [1.76, 3.87, 14.23], [0.66, 1.27, 14.23], [3.95, 4.69, 15.52], [-1.54, 7.29, 15.52], [2.41, 3.69, 16.0], [0.0, 1.09, 16.0], [0.88, 2.69, 16.48], [-3.29, 5.3, 16.48], [-0.66, 6.11, 17.76], [3.07, 3.51, 17.76], [1.54, 1.72, 19.05], [0.88, 4.32, 19.05], [0.0, 0.72, 19.53], [2.41, 3.33, 19.53], [3.29, 4.93, 20.01], [-0.88, 7.54, 20.01], [1.76, 3.15, 21.3], [-4.17, 5.75, 21.3], [-0.88, 9.17, 22.58], [-1.54, 6.56, 22.58], [2.41, 2.97, 23.02], [-0.01, 0.36, 23.09], [0.9, 1.96, 23.53], [1.53, 4.56, 23.54], [-0.62, 5.4, 24.89], [-1.69, 8.0, 24.75], [-3.37, 6.31, 26.11], [0.85, 3.59, 26.13], [4.79, 5.23, 26.71], [2.41, 2.65, 26.43], [3.22, 4.17, 27.08], [-1.08, 6.82, 27.16], [0.66, 5.03, 28.31], [-3.03, 4.51, 7.15], [4.04, 5.44, 8.43], [-1.34, 2.79, 8.37], [-2.37, 4.38, 8.76], [-0.0, 6.96, 9.1], [0.97, 8.49, 9.38], [1.56, 6.01, 9.37], [-0.72, 1.61, 10.78], [-1.8, 4.22, 10.62], [1.52, 7.67, 11.99], [-3.94, 5.07, 11.98], [0.01, 6.66, 12.51], [-2.4, 4.06, 12.43], [3.29, 5.66, 12.95], [-0.88, 3.06, 12.95], [-3.07, 3.87, 14.23], [0.66, 6.47, 14.23], [-0.88, 4.69, 15.52], [-1.54, 2.08, 15.52], [-2.41, 3.69, 16.0], [0.0, 6.29, 16.0], [0.88, 7.9, 16.48], [1.54, 5.3, 16.48], [-0.66, 0.91, 17.76], [-1.76, 3.51, 17.76], [1.54, 6.93, 19.05], [-3.95, 4.32, 19.05], [0.0, 5.93, 19.53], [-2.41, 3.33, 19.53], [-1.54, 4.93, 20.01], [-0.88, 2.33, 20.01], [1.76, 8.35, 21.3], [0.66, 5.75, 21.3], [-0.88, 3.96, 22.58], [3.29, 6.56, 22.58], [-2.42, 2.96, 23.03], [-0.01, 5.56, 23.09], [0.89, 7.16, 23.54], [-3.3, 4.56, 23.54], [4.21, 5.39, 24.88], [-1.72, 2.8, 24.76], [1.45, 6.32, 26.16], [0.85, 8.79, 26.17], [-0.05, 5.23, 26.73], [-2.41, 2.65, 26.47], [-1.62, 4.19, 27.09], [-1.05, 1.61, 27.14], [-4.19, 5.14, 28.33], [-1.79, 2.67, 46.52], [-2.75, 4.75, 46.56], [4.01, 5.8, 44.24], [-1.78, 2.68, 44.23], [-1.79, 2.67, 41.94], [0.14, 3.71, 41.94], [-2.75, 4.76, 39.65], [-1.79, 2.67, 39.65], [-1.79, 2.67, 37.36], [1.11, 6.84, 37.36], [-2.75, 4.75, 35.05], [-1.79, 2.68, 35.04], [-1.8, 2.68, 32.7], [-2.76, 4.75, 32.73], [-2.81, 4.77, 30.37], [-1.82, 2.66, 30.11], [1.11, 1.63, 46.52], [0.14, 3.71, 46.56], [-2.75, 4.76, 44.24], [1.12, 1.64, 44.23], [1.11, 1.63, 41.94], [-1.79, 7.88, 41.94], [0.14, 3.71, 39.65], [1.11, 1.63, 39.65], [1.11, 1.63, 37.36], [4.01, 5.8, 37.36], [0.14, 3.71, 35.05], [1.11, 1.63, 35.06], [1.11, 1.64, 32.75], [0.13, 3.71, 32.73], [0.13, 3.78, 30.39], [1.1, 1.72, 30.44], [2.07, 4.75, 46.52], [1.11, 6.84, 46.56], [-1.78, 7.88, 44.24], [2.08, 4.76, 44.23], [2.07, 4.76, 41.94], [4.01, 5.8, 41.94], [1.11, 6.84, 39.65], [2.07, 4.76, 39.65], [2.07, 4.76, 37.36], [0.14, 3.71, 37.36], [1.11, 6.84, 35.06], [2.07, 4.76, 35.07], [2.08, 4.75, 32.78], [1.12, 6.83, 32.76], [1.1, 6.76, 30.46], [2.14, 4.74, 30.54], [0.14, 8.92, 46.52], [4.01, 5.8, 46.56], [1.11, 6.84, 44.24], [0.15, 8.92, 44.23], [0.14, 8.92, 41.94], [-2.75, 4.76, 41.94], [4.01, 5.8, 39.65], [0.14, 8.92, 39.65], [0.14, 8.92, 37.36], [-1.79, 7.88, 37.36], [4.0, 5.8, 35.05], [0.14, 8.93, 35.07], [0.14, 8.92, 32.78], [4.01, 5.82, 32.73], [4.06, 5.77, 30.39], [0.15, 8.83, 30.54], [-0.82, 5.8, 46.52], [-1.79, 7.88, 46.56], [0.15, 3.72, 44.24], [-0.82, 5.8, 44.23], [-0.82, 5.8, 41.94], [1.11, 6.84, 41.94], [-1.79, 7.88, 39.65], [-0.82, 5.8, 39.65], [-0.82, 5.8, 37.36], [-2.75, 4.76, 37.36], [-1.79, 7.88, 35.08], [-0.82, 5.79, 35.07], [-0.83, 5.79, 32.77], [-1.79, 7.87, 32.83], [-1.79, 7.88, 30.59], [-0.89, 5.82, 30.51]], "largest_force_eV_per_A": 0.07}, "notes_on_the_results": {"warnings": ["GaF₃'s bare levels, and so the dipole, are those of its partly filled plane, and may be far from a real surface's. So may the line-up, where the crystals hardly bond.", "The calculated cell of GaF₃ differs in shape from its measured one by over 5%, so the fit and the strains may not be the real crystal's."]}, "run_times": ["structure search with the learned potential PET-MAD and D3 (176 atoms): 561 s on 16 vCPUs (AMD EPYC).", "r²SCAN+rVV10 potentials and edges of a bulk crystal in our DFT code, 2 runs (2 to 8 atoms): 4 to 7 s each on 16 vCPUs (AMD EPYC).", "HSE06 band edges of a bulk crystal in our DFT code, 2 runs (2 to 8 atoms): 6 to 15 s each on 16 vCPUs (AMD EPYC, Intel Xeon).", "r²SCAN+rVV10 relaxation of a slab in our DFT code, 3 runs (80 to 176 atoms): 54 to 283 s each on 16 vCPUs (AMD EPYC, Intel Xeon).", "r²SCAN+rVV10 single point of a slab in our DFT code, 3 runs (80 to 176 atoms): 41 to 187 s each on 16 vCPUs (AMD EPYC)."]}